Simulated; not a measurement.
{"formula": "LaIr4B4", "space_group": "P4_2/n", "property": "core-level shift in X-ray photoemission", "of": {"line": "La 3d", "reference": "fcc lanthanum, in space group 225"}, "method": {"name": "r²SCAN without spin–orbit coupling, with a core electron lifted to the Fermi level on one atom in a supercell of 36 atoms, and the valence electrons relaxed (ΔSCF). Our own script subtracts the reference crystal's result", "program": "VASP 6.6.1", "known_error": "We have set no line of La against a measurement, and it may miss by more than other elements' did. In our tests on 43 lines of metals it missed the measured shifts by 0.3 eV on average, and Pd's and Pt's in intermetallics were about 0.6 too high."}, "notes": ["A real line of La is often split, since a hole can change the filling of the f shell or couple to it, and this gives only one energy for it. The shell needn't screen the hole here as it does in the reference, which can itself shift the line by 1 eV or more. In our tests, a second code's shift was 0.7 eV lower than VASP's for La in LaN, and 1.2 for Ce in CeO₂.", "A positive shift is a higher binding energy than the reference's. The initial-state part is from the level's depth in the ground state, and the screening part is positive where the hole is screened less well than in the reference. Satellites, vibrations and surfaces are left out.", "The level's depth is from the crystal's own cell, and the screening part from two runs of the supercell with the same settings, with the hole and without. There the hole's atom is a species of its own, and the others may have softer PAW files.", "The reference was calculated at its structure as relaxed in r²SCAN.", "The remaining notes are on the crystal's structure and ground state.", "A real form can lie above another if it is made at high pressure or temperature. DFT can also misrank two forms, as r²SCAN puts rutile above anatase, and hcp Co above bcc."], "caution": "The crystal's structure or ground state is in some doubt; see the notes after the results.", "values": {"binding_energy_shift_eV": 0.23, "initial_state_part_eV": -0.7, "screening_part_eV": 0.93, "counted_from": "the Fermi level", "reference_counted_from": "the Fermi level"}, "structure": {"origin_choice": 2, "cell": {"a": 7.717, "c": 3.96}, "sites": [["La", "2a", 0.25, 0.25, 0.25], ["Ir", "8g", 0.0909, 0.6408, 0.1438], ["B", "8g", 0.0296, 0.9082, 0.1445]], "relaxed_in": "r²SCAN", "starting_structure": "a measured one from the Crystallography Open Database"}, "ground_state": {"method": "r²SCAN", "program": "our DFT code", "energy_above_hull_meV_per_atom": 10, "magnetic_order": "none"}, "notes_on_the_results": {"notes": ["Only the shift is given, since we have no measured line of the reference to set a scale.", "The remaining notes are on the crystal's structure and ground state.", "The crystal lies 10 meV per atom above another structure of this formula, one from our own calculations in space group P-1."]}, "run_times": {"this_property": ["VASP, r²SCAN ground state with its core levels, 2 runs: 25 s (1 atom, 18×18×18 k-mesh) and 11 min (18 atoms, 400 k-points) on 16 vCPUs (AMD EPYC).", "VASP, r²SCAN ΔSCF core-level binding energy from a ground state and a core-hole run, 2 runs: 20 min (36 atoms, 45 k-points) and 32 min (27 atoms, 3×3×3 k-mesh) on 16 vCPUs (AMD EPYC).", "Together these used 17 vCPU-hours.", "Its runs, timed or not, include those on its reference."]}}